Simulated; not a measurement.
{"material": "amorphous Ti₈₆Ta₁₄ oxide", "family": "optical oxide films and glasses", "design": {"base": "Ti", "second": "Ta", "second_percent": 14, "third": null, "third_percent": 0, "fourth": null, "fourth_percent": 0}, "nominal_atomic_percent": {"O": 67.43, "Ta": 4.56, "Ti": 28.01}, "method": "One cell of this glass, which learned potentials quenched from the melt and DFT then relaxed. One cell's values scatter about the glass's. Springs kept the hot anions from pairing. So fast a quench leaves more disorder than a real glass has, and the composition may really crystallise or unmix. VASP then calculated the cells in r²SCAN+rVV10 at one k-point, without spin. A cell counts as relaxed if no force is over 0.15 eV/Å. A learned potential proposes how the ions follow a strain or a field, and directions in which it slides are pinned. That can leave one cell's modulus a fifth too high. The moduli are Voigt's averages, an upper bound. Neighbours are counted within 1.32 times the cation's usual distance to its three nearest anions, and their means are over the cations. The mean bond length averages each kind of bond's median. The formation energy is from the elements' crystals and molecules, whose runs had their own cutoff and k-meshes, with no correction. The electrons' responses are plain r²SCAN's. The spectrum is of independent electrons on a finer mesh, with the empty bands raised by HSE06's shift. Tauc's line is fitted where α is 30,000 to 200,000 per cm, and no gap is given where it ends well below the cells' lowest transitions. The index is at 633 nm, from ε∞ in a finite field, with that spectrum's dispersion.", "check_against_measurements": {"summary": "Against measurements on dense films and bulk glasses of oxides and oxynitrides, this method's mean error, and its root-mean-square error in a change, were: density 1% low and 5% (45 cases); Young's modulus 18% low and 21% (29 cases); index 1% high and 3% (34 cases); dielectric constant κ 3% low and 37% (76 cases); Tauc gap 13% low and 23% (31 cases, and 1 with no value). Over amorphous materials of all sorts, they were 1% high and 2% for 50 bond lengths, and 1% high and 13% for 53 coordination numbers. No formation energy or thermal conductivity was compared.", "properties": {"density": {"bar": "met", "least_change_taken_as_resolved": "12%"}, "Young's modulus": {"bar": "missed, with an error in a change of 21% (23% among films), against a bar of 11% and 64% for predicting no change", "least_change_taken_as_resolved": "26%"}, "refractive index": {"bar": "missed, with an error in a change of 4.1% among films, against a bar of 3.5% and 19% for predicting no change", "least_change_taken_as_resolved": "7%"}, "dielectric constant κ": {"bar": "missed, with an error in a change of 37% (45% among films), against a bar of 15% and 90% for predicting no change", "least_change_taken_as_resolved": "57%"}, "Tauc gap": {"bar": "missed, with an error in a change of 23%, against a bar of 9% and 39% for predicting no change", "least_change_taken_as_resolved": "26%"}, "mean bond length": {"bar": "missed, with an error in a change of 2.7% among films, against a bar of 2% and 22% for predicting no change", "least_change_taken_as_resolved": "4%"}, "mean coordination number": {"bar": "missed, with an error in a change of 13% (15% among films), against a bar of 10% and 69% for predicting no change", "least_change_taken_as_resolved": "17%"}}}, "atoms_in_the_cell": {"O": 69, "Ta": 6, "Ti": 27}, "density_g_per_cm3": 4.885, "youngs_modulus_gpa": 129.754, "mean_coordination": 5.667, "mean_bond_length_angstrom": 1.962, "formation_energy_ev_per_atom": -3.229, "static_dielectric_constant": 25.841, "refractive_index": 2.37, "tauc_gap_ev": 4.165, "bulk_modulus_gpa": 110.719, "shear_modulus_gpa": 49.726, "electronic_dielectric_constant": 5.294, "hse06_gap_between_levels_at_gamma_ev": 4.219, "failures": [], "structure_from_the_learned_potential": {"cubic_cell_side_angstrom": 10.571, "positions_angstrom": {"O": [[9.358, 8.935, 1.573], [5.168, 3.658, 0.352], [4.142, 5.892, 4.966], [3.206, 1.576, 5.061], [6.507, 5.393, 6.478], [8.902, 5.017, 7.865], [4.699, 9.638, 5.972], [6.949, 8.153, 6.012], [0.653, 0.932, 1.228], [8.79, 5.099, 4.75], [1.661, 0.996, 6.869], [6.365, 1.464, 9.543], [8.301, 10.292, 4.858], [9.933, 3.378, 0.083], [1.977, 3.162, 1.117], [7.464, 4.624, 10.106], [10.314, 1.592, 5.195], [10.455, 8.471, 8.675], [9.373, 7.09, 6.421], [3.09, 10.223, 0.628], [2.754, 7.735, 9.706], [7.544, 2.535, 1.229], [1.116, 6.634, 7.212], [6.25, 10.406, 1.522], [7.872, 2.745, 5.501], [0.394, 5.406, 1.798], [6.945, 8.037, 0.838], [4.27, 1.427, 7.796], [1.191, 3.545, 3.967], [9.682, 7.688, 4.122], [4.652, 1.567, 2.194], [9.598, 0.384, 7.556], [0.356, 3.516, 6.882], [5.548, 3.948, 8.155], [3.805, 6.724, 7.217], [1.524, 8.219, 1.594], [2.971, 6.061, 2.619], [0.458, 9.146, 6.027], [3.02, 10.172, 3.108], [0.394, 5.417, 9.252], [9.675, 2.885, 2.823], [2.526, 5.571, 0.018], [3.116, 4.589, 8.252], [1.151, 2.709, 9.165], [7.66, 9.535, 9.462], [6.402, 3.3, 3.281], [5.032, 9.245, 9.336], [7.143, 0.506, 7.024], [5.939, 0.824, 4.181], [7.994, 7.103, 8.777], [4.431, 8.137, 1.54], [2.769, 4.058, 5.843], [5.078, 8.355, 3.973], [8.443, 0.521, 2.413], [2.732, 9.435, 7.558], [8.453, 5.071, 2.154], [6.693, 6.132, 3.989], [1.533, 10.566, 9.363], [2.367, 7.914, 4.993], [7.423, 8.46, 3.509], [5.254, 3.432, 5.541], [0.862, 5.834, 4.387], [3.573, 1.91, 10.305], [0.358, 10.058, 3.51], [3.694, 3.64, 3.207], [8.922, 0.702, 10.462], [5.779, 5.783, 1.686], [8.614, 2.456, 8.362], [5.639, 6.499, 9.128]], "Ta": [[10.028, 3.591, 8.553], [1.304, 2.492, 5.604], [10.008, 4.645, 3.314], [7.005, 5.374, 8.452], [0.599, 9.949, 7.686], [4.315, 4.847, 6.717]], "Ti": [[6.049, 7.329, 2.551], [4.673, 2.322, 4.176], [7.005, 4.438, 1.315], [0.548, 7.363, 5.495], [3.503, 0.401, 6.622], [1.473, 9.968, 2.123], [8.028, 9.821, 0.79], [9.807, 6.826, 8.146], [1.755, 1.543, 10.351], [7.0, 4.176, 4.902], [6.771, 1.399, 2.481], [2.605, 5.037, 4.085], [7.998, 7.052, 4.913], [2.345, 6.162, 8.59], [3.972, 7.788, 5.532], [3.26, 9.404, 9.373], [2.863, 7.103, 1.183], [5.016, 2.504, 9.237], [1.001, 4.56, 0.388], [6.463, 8.076, 9.657], [7.813, 0.7, 8.685], [3.854, 3.046, 1.372], [9.278, 9.377, 3.381], [6.384, 9.509, 4.988], [4.341, 10.035, 1.913], [8.637, 1.124, 5.962], [9.437, 1.959, 1.213]]}}, "structure_relaxed_by_dft": {"cubic_cell_side_angstrom": 10.578, "positions_angstrom": {"O": [[9.354, 8.944, 1.574], [5.165, 3.656, 0.352], [4.152, 5.886, 4.961], [3.215, 1.582, 5.07], [6.519, 5.398, 6.482], [8.922, 5.022, 7.873], [4.686, 9.64, 5.955], [6.952, 8.166, 6.017], [0.656, 0.926, 1.224], [8.808, 5.098, 4.769], [1.656, 0.983, 6.858], [6.368, 1.48, 9.552], [8.31, 10.294, 4.863], [9.968, 3.357, 0.072], [1.967, 3.17, 1.122], [7.465, 4.615, 10.12], [10.318, 1.592, 5.204], [10.467, 8.477, 8.704], [9.381, 7.088, 6.442], [3.107, 10.215, 0.626], [2.742, 7.746, 9.703], [7.559, 2.536, 1.249], [1.126, 6.642, 7.227], [6.244, 10.424, 1.499], [7.87, 2.75, 5.491], [0.37, 5.429, 1.809], [6.946, 8.034, 0.823], [4.253, 1.423, 7.808], [1.181, 3.558, 3.967], [9.673, 7.688, 4.136], [4.649, 1.579, 2.197], [9.594, 0.363, 7.559], [0.369, 3.53, 6.87], [5.566, 3.941, 8.149], [3.801, 6.728, 7.211], [1.518, 8.229, 1.581], [2.944, 6.075, 2.622], [0.456, 9.142, 6.04], [3.013, 10.201, 3.111], [0.399, 5.428, 9.27], [9.683, 2.883, 2.828], [2.532, 5.577, 0.034], [3.15, 4.6, 8.288], [1.183, 2.72, 9.138], [7.656, 9.55, 9.451], [6.394, 3.298, 3.281], [5.035, 9.232, 9.325], [7.145, 0.532, 7.026], [5.947, 0.821, 4.176], [8.02, 7.094, 8.8], [4.438, 8.141, 1.534], [2.779, 4.05, 5.862], [5.075, 8.343, 3.967], [8.436, 0.515, 2.418], [2.726, 9.44, 7.567], [8.443, 5.058, 2.174], [6.72, 6.141, 4.002], [1.54, 0.005, 9.37], [2.365, 7.911, 4.997], [7.415, 8.482, 3.508], [5.254, 3.442, 5.53], [0.868, 5.839, 4.406], [3.574, 1.91, 10.317], [0.356, 10.044, 3.52], [3.694, 3.643, 3.208], [8.9, 0.706, 10.478], [5.777, 5.784, 1.697], [8.642, 2.457, 8.354], [5.653, 6.506, 9.099]], "Ta": [[10.058, 3.603, 8.549], [1.316, 2.489, 5.601], [10.024, 4.654, 3.337], [7.028, 5.36, 8.453], [0.601, 9.953, 7.705], [4.323, 4.849, 6.724]], "Ti": [[6.058, 7.329, 2.552], [4.675, 2.329, 4.167], [7.004, 4.429, 1.318], [0.54, 7.369, 5.513], [3.498, 0.396, 6.619], [1.466, 9.974, 2.125], [8.015, 9.823, 0.786], [9.829, 6.83, 8.178], [1.754, 1.563, 10.347], [6.995, 4.184, 4.893], [6.772, 1.398, 2.487], [2.615, 5.054, 4.093], [8.022, 7.049, 4.943], [2.353, 6.171, 8.603], [3.972, 7.792, 5.537], [3.271, 9.416, 9.374], [2.869, 7.12, 1.183], [5.013, 2.511, 9.238], [0.997, 4.585, 0.407], [6.482, 8.074, 9.643], [7.822, 0.713, 8.691], [3.843, 3.055, 1.372], [9.271, 9.388, 3.381], [6.389, 9.511, 4.975], [4.341, 10.036, 1.917], [8.639, 1.132, 5.958], [9.452, 1.964, 1.224]]}}, "run_times": ["melt and quench on the learned potential PET-MAD-S 1.6 (with VASP's single points, to correct its pressure), 6 runs (98 to 102 atoms): 5,553 to 7,510 s each on 4 vCPUs (AMD EPYC).", "r²SCAN+rVV10 relaxation in VASP, 6 runs (98 to 102 atoms): 396 to 2,105 s each on 16 vCPUs (AMD EPYC, Intel Xeon).", "r²SCAN response to a field in VASP, 4 runs (98 to 102 atoms): 1,494 to 2,271 s each on 16 vCPUs (AMD EPYC).", "r²SCAN+rVV10 force constants in VASP, 4 runs (98 to 102 atoms): 1,057 to 3,202 s each on 16 vCPUs (AMD EPYC, Intel Xeon).", "r²SCAN+rVV10 elastic constants in VASP, 6 runs (98 to 102 atoms): 1,359 to 3,155 s each on 16 vCPUs (AMD EPYC, Intel Xeon).", "HSE06 levels in VASP, 4 runs (98 to 102 atoms): 183 to 403 s each on 16 vCPUs (AMD EPYC, Intel Xeon).", "r²SCAN optical spectrum in VASP, 4 runs (98 to 102 atoms): 613 to 1,043 s each on 16 vCPUs (AMD EPYC, Intel Xeon)."]}